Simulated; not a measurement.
{"formula": "NbCrGe", "space_group": "P-62m", "property": "electric field gradients and quadrupole couplings", "method": {"name": "r²SCAN", "program": "dft", "known_error": "In our tests on 74 crystals, none a known magnet or with a U, 83 quadrupole couplings lay typically 10% from the measured ones, but small ones can be far off, and in four salts with nearly degenerate d orbitals Fe's Mössbauer splittings were mostly 1.6 to 3 times too large."}, "notes": ["The gradients are for atoms at rest. Vzz is the tensor's principal value of largest size. A coupling is the size of eQVzz/h, for the isotope's tabulated quadrupole moment Q (Stone, IAEA, INDC(NDS)-0833, 2021). A site's number counts its element's sites in the structure's order.", "The gradients are those of the magnetic state, whose order, uneven filling of the orbitals or slight distortion can give a site a gradient or an asymmetry that the structure's symmetry forbids. Where it makes a site's atoms differ, the largest is given. An NQR line leaves out the hyperfine field of that order, which would split it.", "The remaining notes are on the crystal's structure and ground state.", "r²SCAN puts the magnetic metals Cr, Fe and Co too low in energy beside many of their compounds, so one that has been made can seem unstable, most of all where that element is among its competing phases.", "r²SCAN can give a metal moments that are too large, or that the real one lacks, and can choose the wrong order.", "r²SCAN's large moments on Cr made several metals' volumes over 5% too large in our tests."], "caution": "Some of these results are doubtful; see the notes after them.", "structure": {"cell": {"a": 6.617, "c": 3.686}, "sites": [["Nb", "3f", 0.4159, 0, 0], ["Cr", "3g", 0.7512, 0, 0.5], ["Ge", "1a", 0, 0, 0], ["Ge", "2d", "1/3", "2/3", 0.5]], "relaxed_in": "r²SCAN", "starting_structure": "a calculated one from the Materials Project"}, "values": {"sites": {"Nb": {"Vzz_1e21_V_per_m2": -3.54, "asymmetry": 0.14, "Vzz_axis": "at right angles to c (towards a neighbouring Ge)", "isotope": "93Nb", "quadrupole_coupling_size_MHz": 27.4, "highest_NQR_line_MHz": 4.56}, "Cr": {"Vzz_1e21_V_per_m2": -0.72, "asymmetry": 0.42, "isotope": "53Cr", "quadrupole_coupling_size_MHz": 2.61, "highest_NQR_line_MHz": 1.34}, "Ge1": {"Vzz_1e21_V_per_m2": -6.4, "asymmetry": 0.0, "isotope": "73Ge", "quadrupole_coupling_size_MHz": 30.3, "highest_NQR_line_MHz": 5.05}, "Ge2": {"Vzz_1e21_V_per_m2": -0.18, "asymmetry": 0.0, "isotope": "73Ge", "quadrupole_coupling_size_MHz": 0.846, "highest_NQR_line_MHz": 0.141}}}, "ground_state": {"method": "r²SCAN", "program": "dft", "energy_above_hull_meV_per_atom": 13, "magnetic_order": "ferromagnetic"}, "notes_on_the_results": {"notes": ["By Löwdin's projections, Nb's d orbitals hold 4.38 electrons, and dxy + dx²−y² − (dxz + dyz)/2 − dz² is −0.06, with z along the axis of Vzz. These counts move charge from anions to cations, so they compare only between sites with like neighbours, and to about 0.03 electron. A positive imbalance makes Vzz more positive, but uneven p orbitals, which aren't counted, often outweigh it.", "At Cr, Ge1 and Ge2, a coarser mesh of k-points may change the gradient by up to a quarter, or by 0.04 × 10²¹ V/m² where it is small.", "The remaining notes are on the crystal's structure and ground state.", "Learned potentials relaxed some other structures of this formula and put them higher, and DFT didn't calculate them, so one may still be lower."]}, "run_times": {"this_property": ["r²SCAN single point with electric field gradients, 2 runs (9 atoms, spin-polarised): 49 s (1,700 k-points) and 71 s (3,234 k-points) on 16 vCPUs (Intel Xeon).", "r²SCAN single point (9 atoms, 896 k-points, spin-polarised): 2.6 min on 4 vCPUs (Intel Xeon).", "Together these used 43 vCPU-minutes."]}}